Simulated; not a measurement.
{"formula": "Ba2AuUS5", "space_group": "Cmc2_1", "property": "electric field gradients and quadrupole couplings", "method": {"name": "r²SCAN+rVV10", "program": "dft", "known_error": "These runs use the DFT code's usual PAW data, as the ground state did."}, "notes": ["The gradients are for atoms at rest. Vzz is the tensor's principal value of largest size. A coupling is the size of eQVzz/h, for the isotope's tabulated quadrupole moment Q (Stone, IAEA, INDC(NDS)-0833, 2021). A site's number counts its element's sites in the structure's order.", "Spin–orbit coupling is left out, which can move the gradients at and beside Au and U. In our tests it moved some heavy elements' by next to nothing, and Bi's in Bi₂Se₃ by over half.", "The gradients are those of the magnetic state, whose order, uneven filling of the orbitals or slight distortion can give a site a gradient or an asymmetry that the structure's symmetry forbids. Where it makes a site's atoms differ, the largest is given. An NQR line leaves out the hyperfine field of that order, which would split it.", "The remaining notes are on the crystal's structure and ground state.", "A partly filled 5f shell has several states in r²SCAN, and a calculation can end in one that is up to 0.1 eV per atom above the lowest, with another gap and another ranking of the magnetic orders.", "The ground state's moments on uranium are the spins alone, without the orbital moments that spin–orbit coupling brings. The real moments on uranium, and their order, may be quite different, or they may vanish.", "r²SCAN puts the filled 5f levels of uranium too high and the empty ones too low, which can close a gap, and then makes its magnetic order unreliable.", "r²SCAN+rVV10 can give a metal moments that are too large, or that the real one lacks, and can choose the wrong order."], "caution": "Some of these results are doubtful; see the notes after them.", "structure": {"cell": {"a": 4.093, "b": 17.918, "c": 12.654}, "sites": [["Ba", "4a", 0, 0.1146, 0], ["Ba", "4a", 0, 0.1209, 0.3698], ["Au", "4a", 0, 0.4551, 0.2495], ["U", "4a", 0, 0.198, 0.6778], ["S", "4a", 0, 0.0529, 0.6429], ["S", "4a", 0, 0.2948, 0.0386], ["S", "4a", 0, 0.3008, 0.3187], ["S", "4a", 0, 0.3427, 0.6827], ["S", "4a", 0, 0.4983, 0.9263]], "relaxed_in": "r²SCAN+rVV10", "starting_structure": "a calculated one from the Alexandria database"}, "values": {"sites": {"Ba1": {"Vzz_1e21_V_per_m2": -8.37, "asymmetry": 0.76, "isotope": "137Ba", "quadrupole_coupling_size_MHz": 47.8, "highest_NQR_line_MHz": 26.1}, "Ba2": {"Vzz_1e21_V_per_m2": 7.01, "asymmetry": 0.81, "isotope": "137Ba", "quadrupole_coupling_size_MHz": 40.0, "highest_NQR_line_MHz": 22.1}, "Au": {"Vzz_1e21_V_per_m2": 30.1, "asymmetry": 0.77, "Vzz_axis": "at 89° to its shortest bond (to S)", "isotope": "197Au", "quadrupole_coupling_size_MHz": 399, "highest_NQR_line_MHz": 218}, "U": {"Vzz_1e21_V_per_m2": null}, "S1": {"Vzz_1e21_V_per_m2": 8.72, "asymmetry": 1.0, "isotope": "33S", "quadrupole_coupling_size_MHz": 14.6, "highest_NQR_line_MHz": 8.44}, "S2": {"Vzz_1e21_V_per_m2": -1.72, "asymmetry": 0.92, "isotope": "33S", "quadrupole_coupling_size_MHz": 2.88, "highest_NQR_line_MHz": 1.63}, "S3": {"Vzz_1e21_V_per_m2": -1.21, "asymmetry": 0.96, "isotope": "33S", "quadrupole_coupling_size_MHz": 2.03, "highest_NQR_line_MHz": 1.16}, "S4": {"Vzz_1e21_V_per_m2": -0.95, "asymmetry": 0.84, "isotope": "33S", "quadrupole_coupling_size_MHz": 1.59, "highest_NQR_line_MHz": 0.883}, "S5": {"Vzz_1e21_V_per_m2": 10.1, "asymmetry": 0.18, "isotope": "33S", "quadrupole_coupling_size_MHz": 17.0, "highest_NQR_line_MHz": 8.53}}}, "ground_state": {"method": "r²SCAN+rVV10", "program": "dft", "energy_above_hull_meV_per_atom": 26, "magnetic_order": "ferromagnetic"}, "notes_on_the_results": {"notes": ["In 10²¹ V/m², Vzz comes out as +16.6 (asymmetry 0.15) at U. That isn't given as a value, since the f shell may be partly filled, and this calculation can't be relied on for which of its orbitals are filled.", "The gradient at Au is less sure than the known error says. Those of linear gold(I) were 11 to 38% too small, and those of square-planar gold(III) up to 1.9 mm/s off, most of all where the measured one is near zero.", "At Ba1, Ba2, S1, S2, S3, S4 and S5, a coarser mesh of k-points may change the gradient by up to a quarter, or by 0.04 × 10²¹ V/m² where it is small.", "Where the asymmetry is near 1, Vzz's sign and axis say little."]}, "run_times": {"this_property": ["r²SCAN+rVV10 single point with electric field gradients (18 atoms, 432 k-points, spin-polarised): 3.4 min on 16 vCPUs (Intel Xeon).", "r²SCAN+rVV10 single point with electric field gradients on a coarser k-mesh as a check (18 atoms, 180 k-points, spin-polarised): 11 min on 4 vCPUs (Intel Xeon).", "Together these used 97 vCPU-minutes."]}}